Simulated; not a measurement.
{"material": "amorphous Ta₁O₁.₅₂N₀.₆₅ on monolayer MoS₂", "family": "amorphous insulators on monolayer channels", "design": {"channel": "MoS2", "host": "Ta", "guest": null, "share": 0.5, "nitrogen": 0.3}, "what": "one periodic stack of amorphous Ta₁O₁.₅₂N₀.₆₅ and monolayer MoS₂, with two interfaces", "formula": "Mo12Ta35H8N23O57S24", "method": "A stack is periodic, with one perfect trigonal prismatic sheet of 12 formula units between the two faces of a film of the insulator. The film was melted and quenched alone by the learned potential PET-MAD, with every mass set to 25 u, and four hydrogens on each face, which extra anions balance (two H₂O in an oxide). Restraints kept it within 21 Å, the anions apart, and each hydrogen on an anion near its face. That potential, with D3's dispersion, laid the sheet on the film and set the stack's height. Then r²SCAN+rVV10 relaxed its atoms for up to about eight steps at Γ, and r²SCAN at one other k-point lined up the sheet and the film's middle by the potentials at their atoms. The insulator's edges are medians over 6 cells of the glass alone, which PET-MAD quenched and r²SCAN relaxed. They are from PBE0 with 1/ε∞ of exact exchange, in one snapshot of PET-MAD's zero-point and 300 K vibrations. The sheet is cut from the 2H crystal, as r²SCAN+rVV10 relaxes that. Its edges are the free sheet's in HSE06, each moved as spin–orbit coupling moves r²SCAN's. The code is our DFT code, but for the crystal, the spin–orbit shifts and the glass's ε∞, which are VASP's.", "check_against_measurements": {"summary": "This method failed its check, against 20 barriers for holes by photoemission on MoS₂ and WS₂ of one or more layers. A change of insulator was 1.31 eV off (root mean square), where 0.5 was allowed and predicting no change gives 1.28. The values were 1.0 eV off, and the worst, one each of TiO₂ and ZnO, 2.5 eV. Three changes of channel on silica were 0.95 eV off, against 0.57. Six conduction edges by internal photoemission were from 0.4 eV too low to 1.4 eV too high. These figures are from before hydrogen was tethered to the anions in the melt. The channel's gap, which the barrier for electrons subtracts, is unchecked, as are the density, the permittivity and the bonds.", "properties": {}}, "caveats": ["The barriers rest on the dipoles of the film's faces, which the potential and the assumed amount of hydrogen set, and the standard errors leave that out. The potential feels no long-range field, and nothing keeps a film unpolarised. So a stack's barriers are for the film's middle, between faces whose own can differ by 2 eV. An insulator that is grown on a sheet may meet it quite differently, and its screening of the sheet's gap isn't included.", "A stack has a gap if r²SCAN gives it over 0.3 eV at its one k-point. The others are averaged in, and the mean is unsound if they are the majority.", "By our own rule, a cell is partly crystallised if its cations' strongest Bragg peak is over half a perfect crystal's. Glassy ones have 0.15 to 0.4 of it, and some lie between.", "The hybrid's gaps of these glasses can miss those of real films by about 2 eV either way. Silica's is 9.9 eV against a measured 8.9 (Afanas'ev and Stesmans, 2000).", "The quick quench leaves defects in some films, such as molecules of water, or silicon with under four anions."], "this_stack": {"electron_barrier_ev": 1.002, "hole_barrier_ev": 0.718, "r2scan_gap_at_one_k_point_ev": 2.103}, "mean_of_all_stacks": {"electron_barrier_ev": 0.726, "hole_barrier_ev": 0.997, "percent_with_a_gap": 93.75}, "partly_crystallised": false, "strongest_bragg_peak_of_the_cations": 0.35, "closest_pair_across_without_hydrogen": {"atoms": "S–O", "angstrom": 2.84}, "hydrogens_on_no_anion": 0, "quench_ps": 13.8, "structure_from_learned_potential": {"lattice_angstrom": [[11.0, 0.0, 0.0], [-5.5, 9.526, 0.0], [0.0, 0.0, 26.884]], "sites_fractional": [["Mo", 0.1807, 0.6916, 0.0486], ["S", 0.8472, 0.3564, 0.9911], ["S", 0.8473, 0.3566, 0.1069], ["Mo", 0.3479, 0.0235, 0.0487], ["S", 0.0129, 0.6891, 0.9907], ["S", 0.0135, 0.689, 0.1069], ["Mo", 0.1803, 0.1892, 0.0492], ["S", 0.8483, 0.8563, 0.9915], ["S", 0.8469, 0.8562, 0.1069], ["Mo", 0.3487, 0.5236, 0.0486], ["S", 0.0126, 0.1879, 0.9916], ["S", 0.0131, 0.1896, 0.1067], ["Mo", 0.5145, 0.8568, 0.0485], ["S", 0.1811, 0.5249, 0.9917], ["S", 0.1826, 0.5255, 0.1054], ["Mo", 0.5146, 0.3561, 0.0493], ["S", 0.1807, 0.0231, 0.9912], ["S", 0.1816, 0.0235, 0.1067], ["Mo", 0.6812, 0.6892, 0.0488], ["S", 0.3484, 0.3557, 0.9916], ["S", 0.3466, 0.3569, 0.1071], ["Mo", 0.8463, 0.0219, 0.0491], ["S", 0.5146, 0.6896, 0.9909], ["S", 0.5153, 0.6909, 0.1062], ["Mo", 0.6805, 0.1895, 0.0489], ["S", 0.3473, 0.8572, 0.9907], ["S", 0.3479, 0.8573, 0.1065], ["Mo", 0.8467, 0.5224, 0.0489], ["S", 0.5144, 0.1904, 0.991], ["S", 0.5137, 0.1893, 0.1066], ["Mo", 0.014, 0.8559, 0.0492], ["S", 0.6804, 0.522, 0.9912], ["S", 0.6809, 0.5231, 0.1068], ["Mo", 0.0134, 0.3561, 0.0489], ["S", 0.6813, 0.0233, 0.9908], ["S", 0.6804, 0.0229, 0.1068], ["O", 0.5781, 0.6834, 0.4655], ["O", 0.0303, 0.6301, 0.2723], ["O", 0.2951, 0.3201, 0.8109], ["O", 0.335, 0.2563, 0.5067], ["N", 0.283, 0.1278, 0.2989], ["Ta", 0.6205, 0.8865, 0.6148], ["Ta", 0.1315, 0.8885, 0.7563], ["O", 0.2582, 0.0784, 0.7627], ["Ta", 0.8963, 0.1135, 0.4343], ["Ta", 0.6654, 0.9606, 0.8425], ["O", 0.6932, 0.7651, 0.7557], ["O", 0.5488, 0.1965, 0.229], ["Ta", 0.0042, 0.5976, 0.6787], ["O", 0.9963, 0.4225, 0.6669], ["Ta", 0.0894, 0.4248, 0.4026], ["O", 0.1916, 0.8065, 0.3869], ["O", 0.0282, 0.5034, 0.3503], ["Ta", 0.416, 0.2623, 0.7796], ["O", 0.009, 0.7768, 0.8095], ["N", 0.7653, 0.27, 0.7594], ["N", 0.9275, 0.306, 0.4572], ["O", 0.4338, 0.0318, 0.3514], ["O", 0.5486, 0.4707, 0.7736], ["O", 0.2933, 0.3225, 0.6455], ["O", 0.2541, 0.1168, 0.4105], ["O", 0.4165, 0.9542, 0.446], ["Ta", 0.5168, 0.6096, 0.7539], ["O", 0.6887, 0.263, 0.6439], ["N", 0.3963, 0.4831, 0.5696], ["Ta", 0.0933, 0.0363, 0.2629], ["O", 0.2761, 0.4982, 0.3815], ["Ta", 0.0367, 0.6924, 0.3398], ["O", 0.4501, 0.77, 0.391], ["Ta", 0.8334, 0.9584, 0.733], ["O", 0.6184, 0.786, 0.5555], ["O", 0.9243, 0.0317, 0.4912], ["N", 0.5415, 0.3535, 0.6032], ["O", 0.769, 0.7388, 0.2744], ["Ta", 0.95, 0.9975, 0.5588], ["O", 0.7232, 0.144, 0.8656], ["N", 0.9236, 0.8179, 0.5682], ["O", 0.7008, 0.9001, 0.6778], ["Ta", 0.2513, 0.0091, 0.3586], ["N", 0.5193, 0.2339, 0.8264], ["O", 0.9326, 0.2318, 0.3674], ["Ta", 0.0113, 0.6021, 0.8173], ["N", 0.1595, 0.3958, 0.2898], ["O", 0.8709, 0.9598, 0.3888], ["O", 0.7219, 0.4, 0.4243], ["O", 0.3465, 0.7199, 0.5108], ["N", 0.1761, 0.3599, 0.8935], ["Ta", 0.4088, 0.5248, 0.6451], ["N", 0.0625, 0.8843, 0.3237], ["N", 0.4051, 0.6141, 0.8095], ["N", 0.1748, 0.5976, 0.8464], ["O", 0.0658, 0.3449, 0.7839], ["O", 0.5483, 0.0025, 0.6033], ["O", 0.4157, 0.384, 0.239], ["O", 0.1305, 0.5814, 0.4423], ["Ta", 0.5661, 0.1837, 0.5841], ["O", 0.125, 0.7963, 0.6971], ["Ta", 0.4755, 0.603, 0.4057], ["N", 0.1489, 0.8172, 0.5044], ["N", 0.608, 0.3783, 0.3178], ["O", 0.0679, 0.6617, 0.6087], ["O", 0.3737, 0.5867, 0.2116], ["Ta", 0.3609, 0.7652, 0.8245], ["Ta", 0.9406, 0.3252, 0.7316], ["N", 0.7146, 0.8397, 0.881], ["Ta", 0.5331, 0.9619, 0.3911], ["O", 0.2622, 0.8366, 0.787], ["N", 0.8443, 0.4687, 0.8473], ["Ta", 0.0205, 0.4422, 0.2679], ["O", 0.3361, 0.4837, 0.4709], ["O", 0.8239, 0.0135, 0.7992], ["Ta", 0.4678, 0.2715, 0.2721], ["O", 0.0558, 0.8893, 0.218], ["Ta", 0.8012, 0.3657, 0.4812], ["N", 0.0047, 0.5452, 0.7494], ["Ta", 0.006, 0.71, 0.5511], ["Ta", 0.6291, 0.3882, 0.6659], ["Ta", 0.8406, 0.1297, 0.3098], ["N", 0.6632, 0.2348, 0.5232], ["Ta", 0.8356, 0.8141, 0.3399], ["Ta", 0.3353, 0.2714, 0.581], ["Ta", 0.2537, 0.7762, 0.4626], ["O", 0.5738, 0.5529, 0.6743], ["O", 0.918, 0.1477, 0.7097], ["N", 0.8479, 0.2698, 0.2674], ["O", 0.6982, 0.0462, 0.4305], ["O", 0.8863, 0.5372, 0.5178], ["O", 0.4744, 0.8627, 0.8785], ["O", 0.8185, 0.0202, 0.5936], ["O", 0.3527, 0.5517, 0.7106], ["O", 0.8185, 0.5518, 0.6733], ["O", 0.982, 0.9254, 0.7304], ["O", 0.1284, 0.1368, 0.5768], ["O", 0.1476, 0.188, 0.2186], ["O", 0.0907, 0.4365, 0.204], ["O", 0.4933, 0.2744, 0.7122], ["N", 0.64, 0.6685, 0.3641], ["O", 0.3691, 0.1096, 0.5781], ["O", 0.6572, 0.008, 0.3312], ["Ta", 0.66, 0.4871, 0.3747], ["Ta", 0.458, 0.6375, 0.5231], ["Ta", 0.713, 0.2847, 0.8256], ["O", 0.5396, 0.8919, 0.7875], ["N", 0.8637, 0.6523, 0.3663], ["Ta", 0.3044, 0.3038, 0.4452], ["O", 0.1129, 0.2504, 0.4258], ["N", 0.4735, 0.4162, 0.4072], ["N", 0.9204, 0.0136, 0.2898], ["O", 0.4484, 0.7139, 0.6289], ["Ta", 0.2198, 0.4398, 0.8272], ["Ta", 0.2358, 0.3955, 0.2281], ["H", 0.6428, 0.2098, 0.2321], ["H", 0.4714, 0.6149, 0.2141], ["H", 0.0389, 0.7975, 0.2281], ["H", 0.801, 0.7955, 0.2449], ["H", 0.1871, 0.2781, 0.9042], ["H", 0.797, 0.8265, 0.8729], ["H", 0.1298, 0.3885, 0.9197], ["H", 0.6506, 0.7692, 0.9064]]}, "structure_after_r2scan": {"lattice_angstrom": [[11.0, 0.0, 0.0], [-5.5, 9.526, 0.0], [0.0, 0.0, 26.884]], "sites_fractional": [["Mo", 0.1607, 0.7289, 0.0543], ["S", 0.8268, 0.3939, 0.9974], ["S", 0.8277, 0.3947, 0.114], ["Mo", 0.3273, 0.0617, 0.0551], ["S", 0.9923, 0.7276, 0.9968], ["S", 0.9942, 0.7269, 0.1129], ["Mo", 0.1591, 0.227, 0.0558], ["S", 0.8275, 0.8945, 0.9981], ["S", 0.8273, 0.8937, 0.1142], ["Mo", 0.3267, 0.5615, 0.0555], ["S", 0.9915, 0.2259, 0.9982], ["S", 0.9924, 0.2274, 0.1139], ["Mo", 0.4936, 0.8948, 0.0551], ["S", 0.1605, 0.5611, 0.9969], ["S", 0.1613, 0.5649, 0.1124], ["Mo", 0.4935, 0.3942, 0.0563], ["S", 0.1599, 0.0613, 0.9972], ["S", 0.1606, 0.0604, 0.1132], ["Mo", 0.6604, 0.7274, 0.0558], ["S", 0.3275, 0.3939, 0.9984], ["S", 0.3242, 0.394, 0.1142], ["Mo", 0.8259, 0.0602, 0.0561], ["S", 0.4938, 0.7275, 0.9973], ["S", 0.4937, 0.7286, 0.1133], ["Mo", 0.6604, 0.2278, 0.0558], ["S", 0.3281, 0.896, 0.9966], ["S", 0.3266, 0.8946, 0.1131], ["Mo", 0.8268, 0.5605, 0.0554], ["S", 0.4947, 0.2292, 0.9976], ["S", 0.493, 0.227, 0.1139], ["Mo", 0.9938, 0.8941, 0.0556], ["S", 0.6594, 0.5601, 0.9977], ["S", 0.6611, 0.5611, 0.1141], ["Mo", 0.9938, 0.3949, 0.0556], ["S", 0.6607, 0.0615, 0.9974], ["S", 0.6591, 0.0603, 0.1139], ["O", 0.6021, 0.6916, 0.4676], ["O", 0.0536, 0.6211, 0.2721], ["O", 0.2627, 0.2957, 0.8082], ["O", 0.3404, 0.2437, 0.5026], ["N", 0.3053, 0.119, 0.2963], ["Ta", 0.6342, 0.8687, 0.613], ["Ta", 0.1234, 0.8805, 0.7496], ["O", 0.2544, 0.0698, 0.7553], ["Ta", 0.9097, 0.0974, 0.4357], ["Ta", 0.6433, 0.9407, 0.8397], ["O", 0.701, 0.7377, 0.7587], ["O", 0.5785, 0.1878, 0.2286], ["Ta", 0.0081, 0.5846, 0.6742], ["O", 0.9949, 0.4043, 0.6653], ["Ta", 0.1012, 0.4091, 0.4044], ["O", 0.2136, 0.802, 0.3862], ["O", 0.0534, 0.4964, 0.3503], ["Ta", 0.3998, 0.2636, 0.7708], ["O", 0.0053, 0.7723, 0.8039], ["N", 0.741, 0.2647, 0.7509], ["N", 0.9417, 0.2988, 0.4554], ["O", 0.4575, 0.0251, 0.3489], ["O", 0.4914, 0.467, 0.7592], ["O", 0.2963, 0.3075, 0.6408], ["O", 0.2818, 0.1255, 0.4053], ["O", 0.4374, 0.9483, 0.4435], ["Ta", 0.5021, 0.6384, 0.7506], ["O", 0.6922, 0.2446, 0.64], ["N", 0.4132, 0.462, 0.5654], ["Ta", 0.1138, 0.0256, 0.2615], ["O", 0.2913, 0.457, 0.3891], ["Ta", 0.0599, 0.6875, 0.3388], ["O", 0.459, 0.7535, 0.3898], ["Ta", 0.8125, 0.9273, 0.7328], ["O", 0.6678, 0.7887, 0.5538], ["O", 0.9145, 0.0145, 0.4955], ["N", 0.5448, 0.3296, 0.5976], ["O", 0.7868, 0.7289, 0.2751], ["Ta", 0.9498, 0.9715, 0.5614], ["O", 0.695, 0.1275, 0.8558], ["N", 0.9423, 0.7992, 0.5684], ["O", 0.6571, 0.8465, 0.6824], ["Ta", 0.2767, 0.0067, 0.357], ["N", 0.5063, 0.2438, 0.8186], ["O", 0.953, 0.2194, 0.3674], ["Ta", 0.9931, 0.5908, 0.8114], ["N", 0.184, 0.3871, 0.2917], ["O", 0.8945, 0.952, 0.3904], ["O", 0.7392, 0.3879, 0.4211], ["O", 0.3711, 0.7176, 0.5088], ["N", 0.1571, 0.3558, 0.8953], ["Ta", 0.4116, 0.5057, 0.6386], ["N", 0.0869, 0.8778, 0.3221], ["N", 0.3619, 0.5819, 0.8042], ["N", 0.1499, 0.5837, 0.8445], ["O", 0.0305, 0.3189, 0.7827], ["O", 0.5645, 0.9848, 0.5984], ["O", 0.4377, 0.3712, 0.2329], ["O", 0.1554, 0.5732, 0.4409], ["Ta", 0.5735, 0.1639, 0.5805], ["O", 0.1163, 0.788, 0.6907], ["Ta", 0.5013, 0.6024, 0.4102], ["N", 0.164, 0.8044, 0.5012], ["N", 0.6223, 0.3725, 0.3161], ["O", 0.0915, 0.6449, 0.6059], ["O", 0.3989, 0.5858, 0.2196], ["Ta", 0.329, 0.7389, 0.8211], ["Ta", 0.9158, 0.3013, 0.7269], ["N", 0.6993, 0.8397, 0.885], ["Ta", 0.5499, 0.9494, 0.3888], ["O", 0.2555, 0.8213, 0.7784], ["N", 0.8251, 0.4582, 0.8408], ["Ta", 0.0449, 0.4331, 0.2701], ["O", 0.3688, 0.488, 0.474], ["O", 0.8031, 0.9903, 0.7978], ["Ta", 0.4904, 0.2625, 0.2684], ["O", 0.0754, 0.8808, 0.2158], ["Ta", 0.8128, 0.3552, 0.4796], ["N", 0.9971, 0.5336, 0.7447], ["Ta", 0.0267, 0.6949, 0.5497], ["Ta", 0.6331, 0.3746, 0.6606], ["Ta", 0.8607, 0.1165, 0.3104], ["N", 0.6751, 0.2177, 0.5202], ["Ta", 0.8555, 0.8044, 0.3402], ["Ta", 0.3405, 0.2484, 0.5759], ["Ta", 0.2763, 0.7693, 0.4609], ["O", 0.5803, 0.535, 0.6609], ["O", 0.8751, 0.1164, 0.7088], ["N", 0.8716, 0.2598, 0.2687], ["O", 0.7148, 0.0406, 0.428], ["O", 0.899, 0.5247, 0.5164], ["O", 0.4545, 0.8543, 0.871], ["O", 0.8386, 0.9939, 0.6092], ["O", 0.3747, 0.592, 0.6958], ["O", 0.8248, 0.5387, 0.6634], ["O", 0.9758, 0.9202, 0.726], ["O", 0.1315, 0.1119, 0.5734], ["O", 0.1651, 0.1802, 0.2196], ["O", 0.1164, 0.429, 0.2059], ["O", 0.4948, 0.2714, 0.7075], ["N", 0.6654, 0.6664, 0.3668], ["O", 0.3748, 0.0875, 0.5725], ["O", 0.6759, 0.99, 0.3297], ["Ta", 0.6789, 0.4804, 0.3737], ["Ta", 0.4817, 0.637, 0.5284], ["Ta", 0.6934, 0.2764, 0.8181], ["O", 0.5261, 0.8337, 0.782], ["N", 0.8849, 0.6431, 0.3646], ["Ta", 0.3208, 0.3071, 0.4419], ["O", 0.1191, 0.2321, 0.4327], ["N", 0.5022, 0.4164, 0.4088], ["N", 0.9423, 0.0024, 0.2908], ["O", 0.4543, 0.6905, 0.6043], ["Ta", 0.1883, 0.4102, 0.8253], ["Ta", 0.2611, 0.3902, 0.2297], ["H", 0.6732, 0.2064, 0.2359], ["H", 0.4964, 0.6141, 0.2159], ["H", 0.059, 0.7878, 0.2242], ["H", 0.8109, 0.7877, 0.2461], ["H", 0.1659, 0.2763, 0.9101], ["H", 0.7899, 0.8379, 0.8816], ["H", 0.1212, 0.3991, 0.9202], ["H", 0.6406, 0.7815, 0.9141]]}, "definitions": "The barrier for holes is the channel's valence edge less the insulator's, and that for electrons is the insulator's conduction edge less the channel's. By our own rule, the glass's valence edge passes over one filled level for every 20 anions, which in oxides usually puts it 0.2 to 0.7 eV under the highest, and with nitrogen can put it further. Its conduction edge passes over up to as many empty levels that are spread over fewer than ten atoms.", "run_times": ["r²SCAN and HSE06 on the channel in our DFT code, 2 runs (3 to 12 atoms): 8 to 30 s each on 16 vCPUs (AMD EPYC, Intel Xeon).", "melt, quench and vibrations of the glass with PET-MAD, 6 runs (98 atoms): 1,614 to 2,679 s each on 4 vCPUs (AMD EPYC).", "r²SCAN relaxation of the glass in our DFT code, 6 runs (98 atoms): 198 to 735 s each on 16 vCPUs (AMD EPYC, Intel Xeon).", "levels of the glass in our DFT code, once with HSE06 and twice with dielectric-dependent PBE0, 6 runs (98 atoms): 195 to 745 s each on 16 vCPUs (AMD EPYC, Intel Xeon).", "melt and quench of the film with PET-MAD, 16 runs (123 atoms): 758 to 1,588 s each on 4 vCPUs (AMD EPYC, Intel Xeon).", "relaxation of the sheet on the film with PET-MAD and D3, 16 runs (159 atoms): 485 to 645 s each on 4 vCPUs (AMD EPYC).", "r²SCAN+rVV10 relaxation of the stack in our DFT code, 16 runs (159 atoms): 63 to 234 s each on 16 vCPUs (AMD EPYC, Intel Xeon)."]}